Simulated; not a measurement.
{"formula": "In3PO4", "space_group": "P6_3", "property": "point defect", "of": {"defect": "Mg on In's site"}, "method": {"name": "r²SCAN supercell at one k-point, searched from several starting structures in PBEsol, relaxed in VASP, given its energies by single points in our DFT code, corrected for its size, and set against HSE06's band edges", "program": "VASP 6.6.1 for the supercells' structures, with our DFT code for their energies, our DFT code for the band edges and the permittivity, and pydefect 0.10.1 for the correction", "known_error": "Twenty donors' levels were 0.15 eV from measured ones on average, but the seven deeper than 0.1 eV were 0.4 off and the worst 1.4; formation energies were 0.5 eV off for Schottky and Frenkel pairs, nearly all in halides, and a like calculation of neutral oxygen vacancies was 0.8 eV off. All those tests but the oxygen vacancies' had VASP's energies for the supercells, and not our DFT code's. The cells weren't relaxed again in our DFT code, which would usually change the energies only slightly. A capture's relaxation and emission peak are more sensitive to that."}, "notes": ["Charges from +1 to −1 were calculated, in a supercell of 48 atoms whose images lie 9.6 Å apart. There, at one mean-value k-point, away from Γ, VASP relaxed eleven defect structures with PBEsol, and then, with r²SCAN, the best at each charge that the defect held. A relaxation stops, often at its first step in the second functional, once it is predicted to gain under 4 meV more in the first or 8 meV in the second, and that gain is counted. One that runs out of steps may have up to 50 meV left. The size correction (after Kumagai and Oba) uses a static permittivity of 19.4 to 19.8 by axis.", "The remaining notes are on the crystal's structure and ground state.", "The gap of an oxide of Zn, Cd, In or tetravalent Sn in r²SCAN is often half the real one."], "caution": "Some of these results are doubtful; see the notes after them.", "structure": {"cell": {"a": 8.324, "c": 4.835}, "sites": [["In", "6c", 0.0871, 0.351, 0], ["P", "2b", "1/3", "2/3", 0.5107], ["O", "2b", "1/3", "2/3", 0.1896], ["O", "6c", 0.1319, 0.5513, 0.6177]], "relaxed_in": "r²SCAN", "starting_structure": "a calculated one, made by putting other elements into a structure from the Materials Project or the Crystallography Open Database and relaxing it with the learned potential PET-OMat"}, "values": {"host_band_gap_eV": 1.18, "stable_charges": [1, 0, -1], "transition_levels": [{"charges": "+1/0", "above_valence_band_eV": 0.69, "below_conduction_band_eV": 0.49}, {"charges": "0/-1", "above_valence_band_eV": 0.82, "below_conduction_band_eV": 0.36}], "formation_energy_with_fermi_level_at_valence_band_top_eV": {"+1": 1.36, "0": 2.06, "-1": 2.88}, "formation_energy_with_fermi_level_in_mid_gap_eV": 1.96, "growth_for_these_energies": {"favours_the_defect": "most", "chemical_potentials_from_elements_at_0_K_eV": {"Mg": -3.31, "In": 0.0}, "in_equilibrium_with": ["the phases into which the crystal would decompose, in its place", "solid In₃(PO₄)₂ from the Materials Project", "solid Mg₃(PO₄)₂ from the Materials Project"]}, "unpaired_electrons": {"+1": 0, "0": 1, "-1": 0}, "capture_of_a_carrier": {"charge_before": 0, "captures": "hole", "zero_phonon_line_eV": 0.69, "relaxation_energy_eV": null, "mean_phonon_energy_meV": null, "huang_rhys_factor": null, "classical_barrier_to_nonradiative_capture_eV": null, "emission_peak_if_radiative_eV": null, "emission_width_at_300_K_eV": null}}, "ground_state": {"method": "r²SCAN", "program": "our DFT code", "energy_above_hull_meV_per_atom": 51, "magnetic_order": "none"}, "notes_on_the_results": {"notes": ["Aligned by the mean electrostatic potential, HSE06's valence-band top lies 0.13 eV below r²SCAN's, and its conduction-band bottom 0.12 eV above r²SCAN's, whose gap is 0.93 eV with the supercell's settings. Unless it is said below, a deep level stays put while those edges move, so its depth changes by that edge's shift.", "The formation energies and levels are from single points in our DFT code with r²SCAN, at the same k-point, on the structures that VASP relaxed: the perfect cell's and the defect's at charges of +1, 0 and −1. The elements' energies are our DFT code's too, as the chemical potentials are. The structures, the spins, the orbitals that decide which states count and the relaxation that follows a capture are VASP's. So are r²SCAN's own gap and band edges above.", "At a charge of +1, it has 3 O at 1.90 to 1.92 Å, where In had 3 O at 2.39 to 2.56 Å, and lies 1.0 Å off the site. At a charge of 0, with one unpaired electron and 48% of the atoms' spin on two In, it has 3 O at 1.94 to 1.97 Å, where In had 3 O at 2.39 to 2.56 Å, and lies 0.8 Å off the site, and 2 In atoms have moved 0.6 to 0.8 Å off their sites. At a charge of −1, it has 3 O at 1.95 to 2.00 Å, where In had 3 O at 2.39 to 2.56 Å, and lies 0.8 Å off the site, and 2 In atoms have moved 0.8 to 1.0 Å off their sites.", "These energies put the crystal 51 meV per atom above its competing phases of other formulas, so it is taken as level with them, which narrows the chemical potentials' range or fixes them.", "At a charge of 0 the defect can capture a hole from the valence-band top, which frees 0.69 eV. The energy that the atoms then give to phonons is uncertain, since before they move the captured carrier may lie partly in a band, so it isn't given, and nor is what follows from it. Any error in HSE06's gap passes into these energies.", "O₂ is taken as no richer than at 1000 K and 1 bar, and all else is at 0 K. No growth is in equilibrium with so unstable a crystal. Its own atoms' chemical potentials are on average 0.05 eV higher than those that are used, and one element's may be many times that, which would shift the formation energies, but not the levels.", "The charge 0 is stable by only 0.06 eV, which is within this method's error, so it may not be stable at all. Only the nearest neighbours are listed, so longer bonds may be left out."]}, "run_times": {"this_property": ["Our DFT code, r²SCAN single point (16 atoms, 45 k-points): 10 s on 4 vCPUs (Intel Xeon).", "Our DFT code, HSE06 single point with band energies (16 atoms, 96 k-points, bands at 4 k-points): 3.0 min on 16 vCPUs (AMD EPYC).", "Our DFT code, r²SCAN single point with band energies (16 atoms, 96 k-points, bands at 4 k-points): 21 s on 4 vCPUs (AMD EPYC).", "Our DFT code, r²SCAN DFPT Γ-point phonons, permittivity and Born charges with their ground state (16 atoms, 96 k-points, further k-points of its own for the field's response): 85 s on 16 vCPUs (AMD EPYC).", "pydefect, finite-size charge corrections, 12 runs: 2 to 3 s each on 4 vCPUs, summing to 26 s.", "Our DFT code, r²SCAN single point, 4 runs (48 atoms, 1 k-point): from 16 s to 32 s (spin-polarised) on 4 vCPUs (Intel Xeon), summing to 85 s.", "Its runs, timed or not, include those on the perfect crystal, and any on an element, but not those behind its hull of competing phases."]}}